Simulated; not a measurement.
{"formula": "Rb2Ce2HfS6", "space_group": "C2/m", "property": "band gap", "method": {"name": "HSE06, without phonons or spin–orbit coupling", "program": "dft", "known_error": "We have no test on such magnets, and in our tests on 44 magnetic insulators of 3d metals HSE06 missed the measured gap by 0.7 eV on average."}, "notes": ["The least direct gap is taken within one spin.", "Spin–orbit coupling, which is left out, splits a partly filled f shell, and may change this gap markedly.", "Coordinates of k are in the reciprocal axes of the conventional cell.", "The remaining notes are on the crystal's structure and ground state.", "r²SCAN leaves the 4f electron of trivalent Ce at the Fermi level, which can make an insulator a metal. A partly filled 4f shell has several states in r²SCAN, and a calculation can end in one that is up to 0.1 eV per atom above the lowest.", "r²SCAN+rVV10 can choose the wrong magnetic order, or give one to a crystal that really has none."], "caution": "The crystal's structure or ground state is in some doubt; see the notes after the results.", "values": {"band_gap_eV": 2.8, "gap_type": "indirect", "valence_top_at": "Γ", "conduction_bottom_at": "zone-boundary point k = (0, 1, 0)", "least_direct_gap_eV": 2.84, "least_direct_gap_at": "zone-boundary point k = (0, 1, 0)", "band_gap_with_spin_orbit_eV": null}, "structure": {"cell": {"a": 7.062, "b": 12.046, "c": 8.07, "beta": 107.34}, "sites": [["Rb", "4g", 0, 0.1724, 0], ["Ce", "4h", 0, 0.3341, 0.5], ["Hf", "2c", 0, 0, 0.5], ["S", "4i", 0.2355, 0, 0.311], ["S", "8j", 0.2172, 0.1528, 0.6893]], "relaxed_in": "r²SCAN+rVV10", "starting_structure": "a calculated one from the Alexandria database"}, "ground_state": {"method": "r²SCAN+rVV10", "program": "dft", "energy_above_hull_meV_per_atom": 32, "band_gap_eV": 0.58, "band_gap_with_spin_orbit_eV": 0.55, "magnetic_order": "ferromagnetic", "kind_of_order_is_decided_in_this_method": false}, "notes_on_the_results": {"notes": ["Both edges belong to the majority spin.", "HSE06 was started in more than one way, since it can stay in whichever state of an open shell it begins with.", "The run that is given began from a filling of the orbitals that a search in PBEsol+U had found, with a U on the d or f orbitals in its semilocal first stage alone.", "It ends 31 meV per atom below the state that HSE06 reaches from r²SCAN+rVV10's moments alone, on the same structure.", "HSE06 with spin–orbit coupling isn't set up here for magnets. The change that the coupling makes in r²SCAN+rVV10 would leave a gap of 2.76 eV, but what it does to this partly filled shell there needn't hold in HSE06.", "The remaining notes are on the crystal's structure and ground state.", "The magnetic order is undecided, since the lowest states are too close to rank with confidence.", "The gap depends on the order: in r²SCAN+rVV10 and on the same k-points, another state, with opposed spins and no net moment, has a gap that is 0.12 eV wider.", "A run with spin–orbit coupling can settle in several states, so it was started both afresh and from the saved density of a run without the coupling. The start from the density gives the values with the coupling, since it ended 71 meV per Ce atom below the fresh start, which had a gap of 0.62 eV. These starts can't rule out a still lower state. Each run that read the density was on the DFT code, and its time includes a repeat of the run that saved it."]}, "run_times": {"this_property": ["HSE06 single point with band energies, 2 runs (11 atoms, 3×3×3 k-mesh, bands at 7 k-points, spin-polarised): 5.4 to 5.6 min each on 16 vCPUs (Intel Xeon).", "PBEsol+U single point (11 atoms, 8 k-points, spin-polarised): 63 s on 4 vCPUs (Intel Xeon).", "PBEsol+U single point (11 atoms, 8 k-points, spin-polarised): 3 s on 16 vCPUs (AMD EPYC).", "PBEsol+U search for the lowest filling of the orbitals (11 atoms, 8 k-points, spin-polarised, light settings): 68 s on 4 vCPUs (Intel Xeon).", "Together these used 3.1 vCPU-hours."]}}